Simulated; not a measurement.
{"formula": "LaAg3Ti4O12", "space_group": "Im-3", "property": "magnetic ground state among collinear orders", "method": {"name": "r²SCAN", "program": "dft", "known_error": "On oxides and halides that come out as metals without a U in our tests, it told rightly whether a magnet has a net moment or is an antiferromagnet in 25 of 44, and gave moments to 32 of 38 that have no magnetic order. Its competing phases and elements may have used any of our builds. Put on one zero, their energies agreed within 0.13 meV per atom in nine of ten, but about one magnetic run in fifty ended in another state."}, "notes": ["The moments are spins alone, and a site's is that within a sphere whose radius is about 0.4 of its atom's shortest bond.", "Without a U, r²SCAN can turn an insulating oxide or halide with moments into a metal.", "r²SCAN can give a metal moments that are too large, or that the real one lacks, and can choose the wrong order."], "caution": "Some of these results are doubtful; see the notes after them.", "values": {"magnetic_order": "ferromagnetic", "kind_of_order_is_decided_in_this_method": true, "net_moment_μB_per_formula_unit": 2.0, "magnetisation_T": 0.1, "site_moments_μB": {"Ag": 0.32, "O": 0.09}, "spin_polarisation_at_fermi_level_percent": -100, "whole_band_gap_of_the_insulating_spin_eV": 1.47, "list_of_orders": [{"order": "parallel spins", "energy_meV_per_magnetic_atom": 0}, {"order": "spins opposed in 2/3 of the Ag–Ag pairs at 3.82 Å and 2/3 at 5.41 Å", "energy_meV_per_magnetic_atom": 5.1}, {"order": "spins opposed in 1/6 of the Ag–Ag pairs at 3.82 Å and 1/3 at 5.41 Å", "energy_meV_per_magnetic_atom": 10.8}, {"order": "spins opposed in all of the Ag–Ag pairs at 3.82 Å and none at 5.41 Å", "energy_meV_per_magnetic_atom": 12.5}]}, "structure": {"cell": {"a": 7.649}, "sites": [["Ag", "6b", 0, 0.5, 0.5], ["La", "2a", 0, 0, 0], ["Ti", "8c", 0.25, 0.25, 0.25], ["O", "24g", 0, 0.1962, 0.2833]], "relaxed_in": "r²SCAN", "starting_structure": "a calculated one from the Open Quantum Materials Database"}, "ground_state": {"method": "r²SCAN", "program": "dft", "energy_above_hull_meV_per_atom": 22}, "notes_on_the_results": {"notes": ["By their coarse meshes of k-points, the list's energies can be several meV off.", "The polarisation is averaged over about 0.1 eV, and is negative since it favours the minority spin.", "This is the lowest state found from 11 collinear starts. The list's distances and energies, per Ag, are from rougher runs with fewer k-points, on the structure relaxed from parallel spins. With the full k-points, and relaxed only where that promised a gain, the best other state lies 5.0 meV per Ag higher. The list leaves out further states, from +16.2 up.", "The ground state's Fermi level lies about 0.4 eV below a gap of about 0.8 eV, with 2 holes between them for every 20 atoms. It is a half-metal, with its gap in the majority spin."]}}